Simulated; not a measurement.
{"title": "HF breaking the Si–O back bond of (*O)₂SiF₂, with a second HF as the proton's relay, on α-quartz SiO₂(0001) with 9.7 geminal silanols per nm²", "sort": "cleavage of a back bond", "process": "chemical etching, by neutral molecules or atoms in a vacuum, with no ions, light or solvent", "equation": "(*O)₂SiF₂ + HF(g) + HF(g) → (*O)SiF₃ + *OH + HF(g)", "notation": "A star marks an atom that is bound to the rest of the solid, a dot a dangling bond, and (g) one molecule or atom in the gas.", "surface": "α-quartz SiO₂(0001) with 9.7 geminal silanols per nm². On the reacting Si atom, F and F took the place of OH and OH.", "molecules": ["HF, hydrogen fluoride"], "series": [{"series": "A molecule breaks one of a surface atom's bonds (the etchant: HF; the surface: α-quartz SiO₂(0001) with 9.7 geminal silanols per nm²; the site: 1; the bond: to *O (a back bond); the atom's end groups: F₂; the atom's bonds to the solid: 2)", "what_changes": "the proton's relay", "here": "HF"}, {"series": "A molecule breaks one of a surface atom's bonds (the etchant: HF; the proton's relay: HF; the surface: α-quartz SiO₂(0001) with 9.7 geminal silanols per nm²; the site: 1; the bond: to *O (a back bond); the atom's bonds to the solid: 2)", "what_changes": "the atom's end groups", "here": "F₂"}, {"series": "A molecule breaks one of a surface atom's bonds (the etchant: HF; the proton's relay: HF; the atom's end groups: F₂; the atom's bonds to the solid: 2; the kind of bond: one to the solid)", "what_changes": "the surface and its site", "here": "α-quartz SiO₂(0001) with 9.7 geminal silanols per nm²; site 1; (*O)₂SiF₂; bond to *O (a back bond)"}, {"series": "A molecule breaks one of a surface atom's bonds (the etchant: HF; the proton's relay: HF; the surface: α-quartz SiO₂(0001) with 9.7 geminal silanols per nm²; the site: 1; the atom's end groups at first: F₂; the kind of bond: one to the solid; the earlier steps' gas: HF)", "what_changes": "the number of earlier steps on that atom", "here": "0, (*O)₂SiF₂, bond to *O (a back bond)"}], "method": {"slab": "The slab was cut from the bulk crystal, with five planes of Si. Its lowest layers are held at the bulk's places, and their cut bonds are capped with OH. Its top was annealed with the learned potential PET-MAD-S 1.6, and r²SCAN+rVV10 then chose among several forms. For this record DFT relaxed all but the 56 held atoms of the slab's 145 (Si₃₅H₂₆O₈₂F₂), in a periodic cell of 12.88 by 12.88 Å at 120° (1.44 nm²) that is 27.5 Å high.", "dft": "Plane-wave PAW DFT, with a cutoff of 570 eV (around which the plane waves fade out), the Γ point alone, Gaussian smearing of 0.01 eV and a dipole correction. Each gas is one molecule in a box, at the same cutoff. Structures were converged on r²SCAN+rVV10's own forces, to 0.03 eV/Å unless a doubt says otherwise, by our optimiser, in which a learned potential only chooses the next point. Each energy is then a single point with a search for lower electronic states, magnetic ones included. The values in HSE06-D3(BJ), rev-vdW-DF2, RPBE and ωB97M-V are such single points on r²SCAN+rVV10's structures, and not those methods' own minima or saddles. RPBE has no dispersion term, so can put a state that dispersion binds, as it does a large adsorbed molecule, far too high.", "search": "Paths were searched with the potential PET-MAD (PET-MAD-S 1.6, learned from r²SCAN without spin), with D3(BJ) added. From 2 choices of reacting atoms it relaxed 179 poses with the bonds half made, tried to climb from 26 of them to saddles, and drove the bonds from 16 other starts, and found 21 paths, repeats included. 4 of the lowest paths were then tried in DFT. Each saddle has a negative curvature in DFT, and was followed down on both sides. A lower path, or another reaction altogether, may exist. Any barrier between the gas and the path's start wasn't searched for in DFT. Beside those counts, a second search from 40 new starts, with another learned potential, offered DFT one further path. The lowest product was also sought by a second search, from new starts. Adsorbed forms were then sought again, by 234 relaxations on PET-MAD, this time also keeping those in which a proton passes to a base. DFT relaxed none of the new forms. ", "clusters": "A value “on a cluster” is the slab's in ωB97M-V, plus the named method's less ωB97M-V's on H10F4O3Si3, which is cut from each structure around the reacting atoms, with H on its 7 cut bonds. A gas is its own cluster. Those runs are the DFT code's, all-electron and scalar-relativistic, with the functionals in x2c-TZVPPall with added diffuse functions, and with no counterpoise correction. CCSD(T) is on restricted Hartree–Fock orbitals, with a frozen core and frozen natural orbitals, in x2c-TZVPPall, and MP2 adds the step to x2c-QZVPPall with diffuse functions, without extrapolating. Whatever the cluster leaves out, such as most of a molecule's binding by dispersion, stays the hybrid's. As a test of the cut, the change from r²SCAN+rVV10 to ωB97M-V in the barrier differs by 0.01 eV between cluster and slab, or 1% of that value.", "zero_point_terms": "They are harmonic, from the vibrations of 14 atoms at and around the reacting bonds, with all the others held.", "warnings": "The optimiser's points go through the program's interface for dynamics, which can warn of a trajectory's energy whenever the search jumps to an unrelated structure. A real change of electronic state at a given structure shows against its single point, and is then listed as a doubt."}, "known_errors": ["Where 17 saddles from the same search were set against experiments, mostly for small molecules on silicon and metals, r²SCAN+rVV10's energy from the gas was off by 0.38 eV on average (70% of their mean size), and too low in 16. Against seven measured activation energies of eliminations from silanes, halodisilanes and germanes in the gas, r²SCAN+rVV10 with zero-point terms was off by 0.18 eV on average (8%), and missed our mark on the changes between like reactions (0.28 eV off, or about 100% of their mean size). On those molecules ωB97M-V (7%) and CCSD(T) (5%) met our marks. The highest step of one atom's removal didn't predict the measured activation energies of eight whole etches of Si and SiO₂, and missed our mark. Three of those, all by halogens or their atoms, had a stage for which no path to a stable product was found, and the other five were off by 0.8 eV on average (about 80%).", "In a random 44 steps with a whole barrier, a harder search from another seed moved that by a mean 0.04 eV (3%), and lowered no highest saddle by over 0.05 eV, but in two it found only a barrier 0.3 or 0.5 eV (5 or 48%) higher. Of eight with a partial or stray path, it lowered one by 1.05 eV (75% of those barriers' mean). Of 11 with no barrier, it gave a saddle in one. ", "Energies are electronic ones, extrapolated to no smearing, with no zero-point, thermal or entropy terms and no spin–orbit coupling. They hold for this slab and coverage, and the slab's size wasn't varied for this case.", "A lower adsorbed form may still lie nearby. "], "reacting_bonds": {"mechanism_searched": "The reacting Si atom gains F, and the O atom from which it parts gains H. The proton goes by way of a second HF, which takes it and gives up one of its own.", "site_and_mechanism": "by a relay", "bonds_to_form": ["Si85–F146", "F148–H147", "O77–H149"], "bonds_to_break": ["F146–H147", "F148–H149", "Si85–O77"]}, "outcome": "Two saddles were found on the path. On the way other bonds change, and later change back (in intermediate 1, O123–H142 and O136–H149 formed, and O136–H142 parted). A proton is held on the way by the surface's own O, so the surface helps this path as a base or a relay would. ", "values": [{"quantity": "barrier", "definition": "The energy of saddle 2 less that of the adsorbed complex. It's the path's largest rise from a minimum to a later saddle. The path itself starts 0.22 eV above the latter, and no barrier between those two was calculated.", "eV": {"r²SCAN+rVV10": 0.79, "CCSD(T) on a cluster": 1.05, "HSE06-D3(BJ)": 1.02, "rev-vdW-DF2": 0.92, "RPBE": 1.43, "ωB97M-V": 0.88}, "agreement": "The slab's 4 methods with dispersion span 0.23 eV, or 29% of r²SCAN+rVV10's value.", "zero_point_term_to_add_eV": {"r²SCAN+rVV10": -0.04}}, {"quantity": "saddle's energy from the gas", "definition": "The energy of saddle 2 less that of the reactants apart. It's negative where the saddle lies below the gas's level.", "eV": {"r²SCAN+rVV10": -0.41, "CCSD(T) on a cluster": 0.06, "HSE06-D3(BJ)": -0.08, "rev-vdW-DF2": -0.19, "RPBE": 0.75, "ωB97M-V": -0.15}, "agreement": "The slab's 4 methods with dispersion agree on the sign, and span 0.33 eV, or 80% of r²SCAN+rVV10's value. RPBE, without dispersion, has the opposite sign to r²SCAN+rVV10. CCSD(T) on a cluster has the opposite sign to r²SCAN+rVV10.", "zero_point_term_to_add_eV": {"r²SCAN+rVV10": 0.13}}, {"quantity": "reverse barrier", "definition": "The energy of saddle 2 less that of the path's end. It's the largest such rise on the way back from the path's end.", "eV": {"r²SCAN+rVV10": 0.71, "CCSD(T) on a cluster": 0.99, "HSE06-D3(BJ)": 0.78, "rev-vdW-DF2": 0.69, "RPBE": 1.03, "ωB97M-V": 0.85}, "agreement": "The slab's 4 methods with dispersion span 0.16 eV, or 23% of r²SCAN+rVV10's value.", "zero_point_term_to_add_eV": {"r²SCAN+rVV10": -0.06}}, {"quantity": "adsorption energy", "definition": "The energy of the adsorbed complex less that of the reactants apart. It's negative where the gas binds, before it reacts. Only places near the reacting sites were searched.", "eV": {"r²SCAN+rVV10": -1.21, "CCSD(T) on a cluster": -0.99, "HSE06-D3(BJ)": -1.1, "rev-vdW-DF2": -1.12, "RPBE": -0.68, "ωB97M-V": -1.03}, "agreement": "The slab's 4 methods with dispersion agree on the sign, and span 0.18 eV, or 15% of r²SCAN+rVV10's value. RPBE, without dispersion, has the same sign as r²SCAN+rVV10.", "zero_point_term_to_add_eV": {"r²SCAN+rVV10": 0.16}}, {"quantity": "reaction energy", "definition": "The energy of the products apart less that of the reactants apart. It's negative where the step releases energy. The surface after was relaxed from this path's end, and may not be in its lowest form.", "eV": {"r²SCAN+rVV10": -0.45, "CCSD(T) on a cluster": -0.31, "HSE06-D3(BJ)": -0.27, "rev-vdW-DF2": -0.29, "RPBE": 0.08, "ωB97M-V": -0.37}, "agreement": "The slab's 4 methods with dispersion agree on the sign, and span 0.18 eV, or 40% of r²SCAN+rVV10's value. RPBE, without dispersion, has the opposite sign to r²SCAN+rVV10.", "zero_point_term_to_add_eV": {"r²SCAN+rVV10": 0.1}}, {"quantity": "reaction energy before anything leaves", "definition": "The energy of the path's end less that of the reactants apart.", "eV": {"r²SCAN+rVV10": -1.13, "CCSD(T) on a cluster": -0.93, "HSE06-D3(BJ)": -0.86, "rev-vdW-DF2": -0.89, "RPBE": -0.28, "ωB97M-V": -1.0}, "agreement": "The slab's 4 methods with dispersion agree on the sign, and span 0.27 eV, or 24% of r²SCAN+rVV10's value. RPBE, without dispersion, has the same sign as r²SCAN+rVV10.", "zero_point_term_to_add_eV": {"r²SCAN+rVV10": 0.18}}, {"quantity": "desorption energy of what leaves", "definition": "The energy of the products apart less that of the path's end. It includes the surface's relaxation afterwards, and no barrier to it was searched for.", "eV": {"r²SCAN+rVV10": 0.68, "CCSD(T) on a cluster": 0.62, "HSE06-D3(BJ)": 0.59, "rev-vdW-DF2": 0.59, "RPBE": 0.36, "ωB97M-V": 0.62}, "agreement": "The slab's 4 methods with dispersion agree on the sign, and span 0.09 eV, or 13% of r²SCAN+rVV10's value. RPBE, without dispersion, has the same sign as r²SCAN+rVV10.", "zero_point_term_to_add_eV": {"r²SCAN+rVV10": -0.08}}], "notes": ["Where two minima follow each other on the path, the saddle between them wasn't located. They can differ in conformation or in bonding.", "No saddle was located between intermediate 1 and intermediate 2. But a chain of 23 DFT points joins them, in steps of at most 0.45 Å for an atom and 0.15 Å for a bond, and in r²SCAN+rVV10 its top lies at -0.50 eV, against -0.41 eV for saddle 2.", "A separate search over sites and conformers found no product of this equation alone that lies more than 0.05 eV below this path's.", "No rate is given, since the barrier or the vibrations that were calculated don't support one."], "states": {"about": "All of these are r²SCAN+rVV10's, unless a key names another method. An atom's number is its place in the cell, and a bonded neighbour is any atom within about 1.3 times the sum of the covalent radii, which at a saddle can be a mere contact. Energies count from the surface before the step, with any arriving gas far away. An imaginary wavenumber is from DFT's curvature along a direction that the optimiser's model gave, so its size is a lower limit. Stiff vibrations are the harmonic ones above 1300 cm⁻¹, of the atoms around the reacting bonds alone. A slab's gap and edges are those of the whole thin slab at its k-points, surface states and underside included, so they aren't the material's own. Where a molecule has no bound empty level, its LUMO is a state of its box. The dipole is the whole cell's, and is positive where its positive end is on top.", "in_order": [{"state": "the surface before the step", "is": "a minimum", "lengths_Å": {"Si85–O77": 1.59}, "stiff_vibrations_per_cm": [3555, 3596], "bonded_neighbours_Å": {"O77": "Si85 1.59, Si70 1.63", "Si85": "F145 1.58, F144 1.58, O77 1.59, O78 1.60"}, "bader_charges_e": {"O77": -1.68, "Si85": 3.38}, "gap_eV": {"r²SCAN+rVV10": 6.24, "HSE06-D3(BJ)": 7.43}, "band_edges_from_the_vacuum_eV": {"r²SCAN+rVV10": {"highest_filled": -8.18, "lowest_empty": -1.93}, "HSE06-D3(BJ)": {"highest_filled": -9.1, "lowest_empty": -1.68}}, "dipole_e_Å": -0.08, "angles_deg": {"Si85–O77–Si70": 141}}, {"state": "the first arriving gas", "is": "a molecule of HF", "lengths_Å": {"F146–H147": 0.92}, "stiff_vibrations_per_cm": [4095], "bonded_neighbours_Å": {"F146": "H147 0.92", "H147": "F146 0.92"}, "bader_charges_e": {"F146": -0.72, "H147": 0.72}, "homo_lumo_gap_eV": {"r²SCAN+rVV10": 9.73, "HSE06-D3(BJ)": 10.74}}, {"state": "the second arriving gas", "is": "a molecule of HF", "lengths_Å": {"F148–H149": 0.92}, "stiff_vibrations_per_cm": [4095], "bonded_neighbours_Å": {"F148": "H149 0.92", "H149": "F148 0.92"}, "bader_charges_e": {"F148": -0.72, "H149": 0.72}, "homo_lumo_gap_eV": {"r²SCAN+rVV10": 9.73, "HSE06-D3(BJ)": 10.74}}, {"state": "the adsorbed complex", "is": "a minimum off the path, the lowest that was found with the gas whole, which may lie at another site", "energy_eV": -1.21, "lengths_Å": {"F148–H147": 2.88, "F146–H147": 0.98, "F148–H149": 0.96, "H147–O136": 1.5, "F148–H138": 1.69}, "stiff_vibrations_per_cm": [2888, 3208, 3308, 3542], "bonded_neighbours_Å": {"O136": "H142 0.99, Si90 1.63", "H138": "O132 0.98", "F146": "H147 0.98", "H147": "F146 0.98", "F148": "H149 0.96", "H149": "F148 0.96"}, "bader_charges_e": {"O136": -1.49, "H138": 0.67, "F146": -0.76, "H147": 0.74, "F148": -0.78, "H149": 0.76, "sum over the atoms from the gas": -0.05}, "gap_eV": {"r²SCAN+rVV10": 6.23, "HSE06-D3(BJ)": 7.42}, "dipole_e_Å": -0.36}, {"state": "the path's start", "is": "a minimum", "energy_eV": -0.99, "lengths_Å": {"Si85–F146": 3.37, "F148–H147": 1.57, "O77–H149": 4.05, "F146–H147": 0.95, "F148–H149": 0.97, "Si85–O77": 1.6}}, {"state": "saddle 1", "is": "a saddle", "energy_eV": -0.65, "lengths_Å": {"Si85–F146": 1.9, "F148–H147": 1.17, "O77–H149": 3.75, "F146–H147": 1.11, "F148–H149": 1.13, "Si85–O77": 1.63}, "angles_deg": {"H147–F146–Si85": 117, "O77–Si85–F146": 91, "F146–H147–F148": 175, "H149–F148–H147": 104, "F148–H149–O77": 92, "Si85–O77–H149": 81}, "imaginary_wavenumber_per_cm": 270, "stiff_vibrations_per_cm": [1385, 1560, 2009, 2693, 3472], "bonded_neighbours_Å": {"O77": "Si70 1.62, Si85 1.63", "Si85": "F145 1.61, F144 1.62, F146 1.90, O77 1.63, O78 1.66", "F146": "H147 1.11, Si85 1.90", "H147": "F146 1.11, F148 1.17", "F148": "H149 1.13, H147 1.17", "H149": "F148 1.13, O136 1.20"}, "bader_charges_e": {"O77": -1.68, "Si85": 3.39, "F146": -0.81, "H147": 0.74, "F148": -0.73, "H149": 0.7}, "gap_eV": {"r²SCAN+rVV10": 6.32, "HSE06-D3(BJ)": 7.52}, "dipole_e_Å": -0.16, "other_bonds_since_the_reactants": "O136–H149 formed"}, {"state": "intermediate 1", "is": "a minimum", "energy_eV": -0.82, "lengths_Å": {"Si85–F146": 1.74, "F148–H147": 0.97, "O77–H149": 3.77, "F146–H147": 1.47, "F148–H149": 1.56, "Si85–O77": 1.65}, "other_bonds_since_the_reactants": "O123–H142 and O136–H149 formed, and O136–H142 parted"}, {"state": "intermediate 2", "is": "a minimum", "energy_eV": -0.55, "lengths_Å": {"Si85–F146": 1.63, "F148–H147": 0.94, "O77–H149": 2.83, "F146–H147": 2.21, "F148–H149": 3.15, "Si85–O77": 1.74}, "other_bonds_since_the_reactants": "O123–H142 and O136–H149 formed, and O136–H142 parted"}, {"state": "saddle 2", "is": "a saddle", "energy_eV": -0.41, "lengths_Å": {"Si85–F146": 1.64, "F148–H147": 0.95, "O77–H149": 1.45, "F146–H147": 2.26, "F148–H149": 3.01, "Si85–O77": 1.8}, "angles_deg": {"H147–F146–Si85": 90, "O77–Si85–F146": 87, "F146–H147–F148": 97, "H149–F148–H147": 129, "F148–H149–O77": 77, "Si85–O77–H149": 114}, "imaginary_wavenumber_per_cm": 127, "stiff_vibrations_per_cm": [1670, 1747, 2559, 3479, 3606], "bonded_neighbours_Å": {"O77": "Si70 1.64, Si85 1.80", "Si85": "O78 1.63, O77 1.80, F146 1.64, F144 1.64, F145 1.66", "F146": "Si85 1.64", "H147": "F148 0.95", "F148": "H147 0.95", "H149": "O136 1.09"}, "bader_charges_e": {"O77": -1.6, "Si85": 3.39, "F146": -0.88, "H147": 0.74, "F148": -0.77, "H149": 0.67}, "gap_eV": {"r²SCAN+rVV10": 6.41, "HSE06-D3(BJ)": 7.59}, "dipole_e_Å": -0.19, "other_bonds_since_the_reactants": "O136–H149 formed"}, {"state": "the path's end", "is": "a minimum", "energy_eV": -1.13, "lengths_Å": {"Si85–F146": 1.56, "F148–H147": 0.95, "O77–H149": 0.97, "F146–H147": 2.42, "F148–H149": 6.0, "Si85–O77": 2.72}, "stiff_vibrations_per_cm": [3400, 3490, 3577, 3718], "bonded_neighbours_Å": {"O77": "H149 0.97, Si70 1.63", "Si85": "F146 1.56, F145 1.57, F144 1.58, O78 1.58", "F146": "Si85 1.56", "H147": "F148 0.95", "F148": "H147 0.95", "H149": "O77 0.97"}, "bader_charges_e": {"O77": -1.45, "Si85": 3.39, "F146": -0.86, "H147": 0.75, "F148": -0.78, "H149": 0.62}, "gap_eV": {"r²SCAN+rVV10": 6.38, "HSE06-D3(BJ)": 7.57}, "dipole_e_Å": -0.11}, {"state": "the surface after the step", "is": "a minimum", "lengths_Å": {"Si85–F146": 1.56, "O77–H149": 0.97, "Si85–O77": 2.59}, "stiff_vibrations_per_cm": [3506, 3591, 3700], "bonded_neighbours_Å": {"O77": "H149 0.97, Si70 1.64", "Si85": "F146 1.56, F144 1.58, F145 1.59, O78 1.58", "F146": "Si85 1.56", "H149": "O77 0.97"}, "bader_charges_e": {"O77": -1.45, "Si85": 3.39, "F146": -0.86, "H149": 0.62}, "gap_eV": {"r²SCAN+rVV10": 6.28, "HSE06-D3(BJ)": 7.47}, "band_edges_from_the_vacuum_eV": {"r²SCAN+rVV10": {"highest_filled": -8.17, "lowest_empty": -1.89}, "HSE06-D3(BJ)": {"highest_filled": -9.1, "lowest_empty": -1.63}}, "dipole_e_Å": -0.04}, {"state": "the leaving gas", "is": "a molecule of HF", "lengths_Å": {"F148–H147": 0.92}, "stiff_vibrations_per_cm": [4089], "bonded_neighbours_Å": {"H147": "F148 0.92", "F148": "H147 0.92"}, "bader_charges_e": {"H147": 0.72, "F148": -0.72}, "homo_lumo_gap_eV": {"r²SCAN+rVV10": 9.73, "HSE06-D3(BJ)": 10.74}}]}, "structures": {"about": "Positions in Å of the reacting groups and the atoms that hold them, with the vacuum along +z. The minima and saddles are r²SCAN+rVV10's. The slab is periodic in its plane, so two bonded atoms may be printed a cell apart.", "the path's start": "Si70 -5.98 8.97 12.50; O77 -4.97 10.10 13.08; O78 -2.66 11.22 13.70; Si85 -3.89 10.35 14.23; O136 -8.07 10.70 15.06; F144 -4.57 11.12 15.44; F145 -3.27 9.02 14.80; F146 -5.47 8.39 16.47; H147 -5.96 9.13 16.82; F148 -6.79 10.41 17.17; H149 -7.29 10.61 16.36", "saddle 1": "Si70 -5.94 9.00 12.54; O77 -4.93 10.07 13.21; O78 -2.70 11.16 13.70; Si85 -3.90 10.30 14.45; O136 -8.21 10.69 15.05; F144 -4.31 11.50 15.46; F145 -2.88 9.14 14.93; F146 -5.05 9.34 15.61; H147 -5.79 9.93 16.21; F148 -6.63 10.53 16.75; H149 -7.42 10.67 15.95", "saddle 2": "Si70 -5.93 9.00 12.59; O77 -5.39 10.23 13.52; O78 -2.89 11.10 13.58; Si85 -3.89 10.22 14.53; O136 -7.59 10.62 14.71; F144 -4.68 11.30 15.48; F145 -2.80 9.93 15.75; F146 -3.66 8.69 13.99; H147 -4.61 7.88 15.87; F148 -5.12 8.65 16.09; H149 -6.60 10.53 14.27", "the path's end": "Si70 -6.02 9.05 12.51; O77 -5.19 10.36 13.00; O78 -2.62 11.18 13.75; Si85 -3.37 10.56 15.00; O136 -7.92 10.63 14.85; F144 -4.71 11.27 15.42; F145 -2.45 10.76 16.26; F146 -3.60 9.02 14.85; H147 -2.60 7.31 16.25; F148 -1.81 7.73 16.58; H149 -5.77 10.99 13.46"}, "run_times": ["r²SCAN+rVV10 relaxation, with the learned potential PET-MAD choosing the steps, 15 runs (145 to 149 atoms): 36 to 160 s each on 16 vCPUs (AMD EPYC, AMD EPYC 9755, Intel Xeon).", "r²SCAN+rVV10 single point, with a search for lower electronic states, 24 runs (145 to 149 atoms): 46 to 282 s each on 16 vCPUs (AMD EPYC, AMD EPYC 9755, Intel Xeon, Intel Xeon 6975P-C).", "search for the lowest product with the learned potential PET-MAD and D3(BJ), 2 runs (147 to 149 atoms): 809 to 1,020 s each on 16 vCPUs (AMD EPYC).", "search for the step's paths with the learned potential PET-MAD and D3(BJ) (149 atoms): 6,382 s on 16 vCPUs (AMD EPYC).", "starts for a second search with the learned potential PET-MAD and D3(BJ) (149 atoms): 724 s on 8 vCPUs (AMD EPYC).", "searches for saddles and their ends with a learned potential, and not DFT (149 atoms): 50 s on one shared H100.", "single points on a second search's paths with the learned potential PET-MAD and D3(BJ) (149 atoms): 212 s on 4 vCPUs (AMD EPYC).", "r²SCAN+rVV10 relaxation of a molecule in the DFT code, with the learned potential PET-MAD choosing the steps, 3 runs (2 atoms): 11 to 27 s each on 8 vCPUs (AMD EPYC, AMD EPYC 9755).", "r²SCAN+rVV10 single point of a molecule in the DFT code, with a search for lower electronic states, 3 runs (2 atoms): 13 to 34 s each on 8 vCPUs (AMD EPYC, AMD EPYC 9755).", "r²SCAN+rVV10 search for saddles and their ends in the DFT code, with the learned potential PET-MAD choosing the steps (149 atoms): 497 s on 16 vCPUs (AMD EPYC).", "first guesses at the step's saddles with the learned potential PET-MAD and D3(BJ) (147 atoms): 549 s on 16 vCPUs (AMD EPYC).", "relaxations with a learned potential, and not DFT (147 atoms): 57 s on one shared H100.", "checks of the proposed structures with the learned potential PET-MAD and D3(BJ) (147 atoms): 25 s on 8 vCPUs (AMD EPYC).", "rev-vdW-DF2 single point, with a search for lower electronic states, 2 runs (145 to 147 atoms): 33 to 34 s each on 16 vCPUs (AMD EPYC).", "RPBE single point, with a search for lower electronic states, 2 runs (145 to 147 atoms): 23 to 25 s each on 16 vCPUs (AMD EPYC).", "HSE06-D3(BJ) single point, with a search for lower electronic states, 2 runs (145 to 147 atoms): 13 to 14 s each on one H200.", "ωB97M-V single point, with a search for lower electronic states, 2 runs (145 to 147 atoms): 25 to 37 s each on one H200.", "rev-vdW-DF2 single point of a molecule in the DFT code, with a search for lower electronic states, 3 runs (2 atoms): 9 to 13 s each on 8 vCPUs (AMD EPYC, AMD EPYC 9755).", "RPBE single point of a molecule in the DFT code, with a search for lower electronic states, 3 runs (2 atoms): 6 s each on 8 vCPUs (AMD EPYC, AMD EPYC 9755).", "HSE06-D3(BJ) single point of a molecule in the DFT code, with a search for lower electronic states, 3 runs (2 atoms): 10 to 18 s each on 8 vCPUs (AMD EPYC, AMD EPYC 9755).", "ωB97M-V single point of a molecule in the DFT code, with a search for lower electronic states, 3 runs (2 atoms): 30 to 53 s each on 8 vCPUs (AMD EPYC, AMD EPYC 9755).", "rev-vdW-DF2 single points on 4 structures in the DFT code, with a search for lower electronic states (149 atoms): 144 s on 16 vCPUs (AMD EPYC).", "RPBE single points on 4 structures in the DFT code, with a search for lower electronic states (149 atoms): 93 s on 16 vCPUs (AMD EPYC).", "HSE06-D3(BJ) single points on 4 structures in the DFT code, with a search for lower electronic states (149 atoms): 57 s on one H200.", "ωB97M-V single points on 4 structures in the DFT code, with a search for lower electronic states (149 atoms): 100 s on one H200.", "r²SCAN+rVV10 force constants by finite differences in the DFT code, 11 runs (145 to 149 atoms): 302 to 1,454 s each on 16 vCPUs (AMD EPYC, AMD EPYC 9755).", "r²SCAN+rVV10 force constants by finite differences in the DFT code, 3 runs (2 atoms): 23 to 45 s each on 8 vCPUs (AMD EPYC, AMD EPYC 9755).", "search for adsorbed complexes with the learned potential PET-MAD and D3(BJ), 4 runs (149 atoms): 1,077 to 1,327 s each on 16 vCPUs (AMD EPYC, AMD EPYC 9755).", "r²SCAN+rVV10 search for a saddle and its ends in the DFT code, with the learned potential PET-MAD choosing the steps, 3 runs (149 atoms): 237 to 1,057 s each on 16 vCPUs (AMD EPYC 9755).", "r²SCAN+rVV10 chain of points between two minima in the DFT code, with the learned potential PET-MAD choosing the steps (149 atoms): 685 s on 16 vCPUs (Intel Xeon 6975P-C).", "rev-vdW-DF2 single points on 5 structures in the DFT code, with a search for lower electronic states (149 atoms): 397 s on 16 vCPUs (AMD EPYC 9755).", "RPBE single points on 5 structures in the DFT code, with a search for lower electronic states (149 atoms): 235 s on 16 vCPUs (AMD EPYC 9755).", "HSE06-D3(BJ) single points on 5 structures in the DFT code, with a search for lower electronic states (149 atoms): 67 s on one H100.", "ωB97M-V single points on 5 structures in the DFT code, with a search for lower electronic states (149 atoms): 130 s on one H100.", "single points of a molecule or a capped cluster in HSE06-D3(BJ), ωB97M-V, r²SCAN+rVV10, in a triple-zeta basis, in the DFT code, 8 runs (2 to 20 atoms): 3 to 22 s each on 8 vCPUs (AMD EPYC, AMD EPYC 9755).", "CCSD(T) of a molecule or a capped cluster in a triple-zeta basis, with MP2 in a quadruple-zeta one, in the DFT code, 2 runs (16 to 18 atoms): 56 to 97 s each on 16 vCPUs (AMD EPYC 9755, Intel Xeon 6975P-C).", "CCSD(T) of a molecule or a capped cluster in a triple-zeta basis, with MP2 in a quadruple-zeta one, in the DFT code, 2 runs (2 atoms): 4 s each on 8 vCPUs (AMD EPYC, AMD EPYC 9755).", "CCSD(T) of a molecule or a capped cluster in a triple-zeta basis, with MP2 in a quadruple-zeta one, in the DFT code, 4 runs (20 atoms): 55 to 90 s each on 32 vCPUs (AMD EPYC 9755, Intel Xeon 6975P-C)."]}